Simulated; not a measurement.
{"formula": "Ti2Co4Ga3", "space_group": "P-3m1", "property": "plasma frequency and Fermi velocity", "method": {"name": "r²SCAN", "program": "The DFT code and BoltzTraP2 26.3.1", "known_error": "In our tests on 28 metals, its plasma frequencies missed the measured ones by 13% in the median and were mostly too high, most of all in the magnets Fe and FeSn, at 1.7 and 2.6 times the measured."}, "notes": ["BoltzTraP2 interpolated the bands from 506 irreducible k-points. The sums over the Fermi surface are at 300 K, without spin–orbit coupling. The plasma frequency is Drude's, unscreened. All electrons are taken to have one mean free path λ, which isn't calculated. Correlations that make electrons heavier are left out.", "These are the figures of the magnetic order that is given, and can change much with that order.", "The remaining notes are on the crystal's structure and ground state.", "r²SCAN puts the magnetic metals Cr, Fe and Co too low in energy beside many of their compounds, so one that has been made can seem unstable, most of all where that element is among its competing phases.", "r²SCAN can give a metal moments that are too large, or that the real one lacks, and can choose the wrong order."], "caution": "The crystal's structure or ground state is in some doubt; see the notes after the results.", "structure": {"cell": {"a": 4.176, "c": 7.633}, "sites": [["Ti", "2d", "1/3", "2/3", 0.2122], ["Co", "2c", 0, 0, 0.3453], ["Co", "2d", "1/3", "2/3", 0.8914], ["Ga", "1a", 0, 0, 0], ["Ga", "2d", "1/3", "2/3", 0.5772]], "relaxed_in": "r²SCAN", "starting_structure": "a calculated one from the Alexandria database"}, "values": {"plasma_frequency_eV": 2.41, "rms_fermi_velocity_1e5_m_per_s": 2.86, "resistivity_times_mean_free_path_1e-16_ohm_m2": 28.2, "lowest_plasma_frequency_eV": 2.25, "highest_plasma_frequency_eV": 2.48, "resistivity_times_mean_free_path_along_best_axis_1e-16_ohm_m2": 27.6, "resistivity_times_mean_free_path_along_worst_axis_1e-16_ohm_m2": 29.4, "spin_polarisation_of_current_percent": 88}, "ground_state": {"method": "r²SCAN", "program": "dft", "energy_above_hull_meV_per_atom": 80, "magnetic_order": "ferromagnetic", "kind_of_order_is_decided_in_this_method": false}, "notes_on_the_results": {"notes": ["The plasma frequency is 2.48 eV in the ab plane and 2.25 along c, with a root mean square of 2.41.", "The resistivity times λ is 27.6 × 10⁻¹⁶ Ω m² in the ab plane and 29.4 along c, with a harmonic mean of 28.2.", "The mean plasma frequency is 2.33 eV for the majority spin and 0.60 eV for the minority spin, which add in squares. In these sums the two spins have 0.22 and 0.13 states per eV and atom, with root-mean-square velocities of 3.48 and 1.18 × 10⁵ m/s. With one relaxation time, the current's spin polarisation is 88%, in favour of the majority spin.", "The remaining notes are on the crystal's structure and ground state.", "The crystal's relaxation began in space group C2/m with 9 atoms in the primitive cell, and ended within 0.03 Å of the higher symmetry of space group P-3m1.", "The magnetic order is undecided, since the lowest states are too close to rank with confidence."]}, "run_times": {"this_property": ["r²SCAN single point with band energies, 3 runs (9 atoms, 768 k-points, spin-polarised): from 26 s (bands at 184 k-points) to 49 s (bands at 506 k-points) on 16 vCPUs, summing to 1.9 min.", "BoltzTraP2, band interpolation and Boltzmann transport, 2 runs (9 atoms, 7 bands): 5 s (184 irreducible k-points) and 7 s (506 irreducible k-points) on 4 vCPUs (AMD EPYC).", "Together these used 30 vCPU-minutes."]}}